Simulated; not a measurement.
{"formula": "Zr5TiZn4", "space_group": "P4/mmm", "property": "relaxed structure and formation energy", "method": {"name": "r²SCAN", "program": "dft", "known_error": "On alloys and other crystals with few anions or none in our tests, it missed measured formation enthalpies by 0.05 eV per atom and volumes by 1.5% on average. Its competing phases and elements may have used any of our builds. Put on one zero, their energies agreed within 0.13 meV per atom in nine of ten, but about one magnetic run in fifty ended in another state."}, "notes": ["A learned potential took the relaxation's first steps, and DFT finished it. No distortion of lower symmetry was looked for, except any that an order of spins or orbitals brings, so the crystal may be unstable against one.", "The hull is built from a list of measured and predicted phases of these elements, in the same method. Most of those were relaxed by a learned potential and then loosely by DFT, which in a few left the potential's cell as it was.", "In our tests the cohesive energies of 22 transition metals missed by 0.4 eV per atom on average, and a compound carries its elements' errors in proportion.", "The states at the Fermi level are averaged over about 0.1 eV.", "A label such as Zr1 counts that element's sites, in the structure's order.", "The formation energy is relative to ω-Zr (lower in r²SCAN than its usual form), ω-Ti (lower in r²SCAN than its usual form) and hcp Zn.", "Our list of phases has no other structure of this formula, so none was compared."], "caution": "Some of these results are doubtful; see the notes after them.", "values": {"formation_energy_eV_per_atom": -0.246, "energy_above_hull_meV_per_atom": 12, "cohesive_energy_eV_per_atom": 4.15, "band_gap_eV": 0.0, "states_at_fermi_level_per_eV_per_atom": 0.56, "unenhanced_sommerfeld_coefficient_mJ_per_K2_per_mol_of_atoms": 1.33, "density_g_per_cm3": 6.73, "volume_Å3_per_atom": 18.89, "magnetic_order": "antiferromagnetic", "kind_of_order_is_decided_in_this_method": true, "net_moment_μB_per_formula_unit": 0.0, "dimensions_of_bonding": 3, "is_polar": false, "nearest_neighbours_Å": {"Zr–Zn": 2.88, "Zr–Ti": 2.97}, "neighbours": {"Zr1": "8 Zn at 2.88 Å and 6 Zr (2 at 3.31 and 4 at 3.34 Å)", "Zr2": "8 Zn (4 at 2.89 and 4 at 2.90 Å) and 6 Zr (1 at 3.31, 4 at 3.34 and 1 at 3.35 Å)", "Zr3": "4 Zn at 2.89 Å, 4 Ti at 2.97 Å and 6 Zr (4 at 3.34, 1 at 3.35 and 1 at 3.60 Å)", "Ti": "8 Zr at 2.97 Å and 4 Ti at 3.34 Å", "Zn1": "8 Zr (4 at 2.88 and 4 at 2.89 Å) and 6 Zn (1 at 3.30 and 5 at 3.34 Å)", "Zn2": "8 Zr (4 at 2.89 and 4 at 2.90 Å) and 5 Zn at 3.34 Å"}, "shortest_distances_of_other_pairs_Å": {"Ti–Zn": 3.47}, "lowest_mixture_of_other_formulas": [{"formula": "ZrZn", "space_group": "Pm-3m", "share_of_atoms": 0.8, "formation_energy_eV_per_atom": -0.322, "structure_is_from": "the Materials Project"}, {"formula": "Ti", "share_of_atoms": 0.1}, {"formula": "Zr", "share_of_atoms": 0.1}], "energy_above_that_mixture_meV_per_atom": 12}, "structure": {"cell": {"a": 3.341, "c": 16.922}, "sites": [["Zr", "1a", 0, 0, 0], ["Zr", "2g", 0, 0, 0.1957], ["Zr", "2g", 0, 0, 0.3936], ["Ti", "1d", 0.5, 0.5, 0.5], ["Zn", "2h", 0.5, 0.5, 0.0976], ["Zn", "2h", 0.5, 0.5, 0.2948]], "relaxed_in": "r²SCAN", "before_relaxation": {"source": "a calculated one from the Alexandria database", "space_group": "P4/mmm", "cell": {"a": 3.307, "c": 17.415}, "sites": [["Zr", "1a", 0, 0, 0], ["Zr", "2g", 0, 0, 0.1957], ["Zr", "2g", 0, 0, 0.3934], ["Ti", "1d", 0.5, 0.5, 0.5], ["Zn", "2h", 0.5, 0.5, 0.0976], ["Zn", "2h", 0.5, 0.5, 0.294]]}}, "notes_on_the_results": {"notes": ["The relaxed crystal is itself among the listed phases, one from Alexandria.", "Only some starts reach its moments, and DFT often gives such a metal moments that the real one lacks, so this one's may not be real."]}, "run_times": {"relaxation_and_ground_state": ["The learned potential PET-MAD, first guess at the structure, which DFT may not use (10 atoms): 10 s on 4 vCPUs (AMD EPYC).", "r²SCAN single point, 12 runs: from 9 s (10 atoms, 162 k-points, light settings) to 32 s (20 atoms, 81 k-points, spin-polarised, light settings) on 4 vCPUs (AMD EPYC), summing to 3.3 min.", "r²SCAN single point, 10 runs (20 atoms, spin-polarised): from 9 s to 36 s (both of those: 128 k-points, light settings) on 16 vCPUs (AMD EPYC), summing to 3.3 min.", "r²SCAN relaxation, 5 runs (spin-polarised): from 18 s (10 atoms, 196 k-points, 6 steps) to 27 s (20 atoms, 128 k-points, 5 steps) on 16 vCPUs (AMD EPYC), summing to 1.8 min.", "r²SCAN single point with band energies (20 atoms, 256 k-points, bands at 85 k-points, spin-polarised): 39 s on 16 vCPUs (AMD EPYC).", "Together these used 1.8 vCPU-hours."]}}